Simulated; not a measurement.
{"formula": "Y3Au3Bi4", "space_group": "I-43d", "property": "point defect", "of": {"defect": "Sm on Y's site"}, "method": {"name": "r²SCAN+rVV10 supercell at one k-point, searched from several starting structures in PBEsol, corrected for its size, and set against HSE06's band edges, with the 4f electrons of Sm held in the core, as many as Sm³⁺ has", "program": "VASP 6.6.1, with our DFT code for the band edges and the permittivity, and pydefect 0.10.1 for the correction", "known_error": "This sort of defect wasn't checked systematically, but donors' levels deeper than 0.1 eV were 0.4 eV from measured ones on average, and anion vacancies' 0.6 eV; any level at which the 4f shell of Sm gains or loses an electron is missing, and so is any charge that needs one; formation energies were 0.5 eV off for Schottky and Frenkel pairs, nearly all in halides, and a like calculation of neutral oxygen vacancies was 0.8 eV off."}, "notes": ["Charges from +2 to −2 were calculated, in a supercell of 60 atoms whose images lie 10.1 Å apart. There, at one mean-value k-point, away from Γ, VASP relaxed 15 defect structures with PBEsol, and then, with r²SCAN+rVV10, the best at each charge that the defect held. A relaxation stops, often at its first step in the second functional, once it is predicted to gain under 4 meV more in the first or 8 meV in the second, and that gain is counted. One that runs out of steps may have up to 50 meV left. The size correction (after Kumagai and Oba) uses a static permittivity of 38.", "The 4f electrons of Sm are held in the core, so any band edge, level or trapping that they would bring is left out.", "An electron that might trap itself beside it wasn't sought. Only the nearest neighbours are listed, so longer bonds may be left out.", "The remaining notes are on the crystal's structure and ground state.", "Without spin–orbit coupling, the gap in r²SCAN+rVV10 of a compound of Pb, Bi or Po can be far wider than the real one, as it is in PbTe and Bi₂Te₃.", "With spin–orbit coupling a gap in r²SCAN+rVV10 is usually too narrow, so it needn't be nearer the real one than the gap without."], "caution": "The crystal's structure or ground state is in some doubt; see the notes after the results.", "structure": {"cell": {"a": 10.061}, "sites": [["Y", "12a", 0.375, 0, 0.25], ["Au", "12b", 0.875, 0, 0.25], ["Bi", "16c", 0.0904, 0.0904, 0.0904]], "relaxed_in": "r²SCAN+rVV10", "starting_structure": "a calculated one from the Alexandria database"}, "values": {"host_band_gap_eV": 0.74, "stable_charges": [0], "transition_levels": [], "formation_energy_with_fermi_level_at_valence_band_top_eV": {"0": 0.06}, "formation_energy_with_fermi_level_in_mid_gap_eV": 0.06, "growth_for_these_energies": {"favours_the_defect": "most", "chemical_potentials_from_elements_at_0_K_eV": {"Sm": -2.48, "Y": -2.24}, "in_equilibrium_with": ["solid Sm₃Au₃Bi₄ from the Materials Project"]}}, "ground_state": {"method": "r²SCAN+rVV10", "program": "our DFT code", "energy_above_hull_meV_per_atom": 0, "magnetic_order": "none"}, "notes_on_the_results": {"notes": ["Aligned by the mean electrostatic potential, HSE06's valence-band top lies 0.11 eV below r²SCAN+rVV10's, and its conduction-band bottom 0.07 eV above r²SCAN+rVV10's, whose gap is 0.57 eV with the supercell's settings. These values leave out spin–orbit coupling, which narrows the ground state's gap by 0.18 eV. Unless it is said below, a deep level stays put while those edges move, so its depth changes by that edge's shift.", "The defect is neutral at every Fermi level, with no level in the gap.", "At a charge of 0, it has 4 Au at 3.11 Å and 8 Bi at 3.38 to 3.59 Å, where Y had 4 Au at 3.08 Å and 8 Bi at 3.41 to 3.56 Å.", "The remaining notes are on the crystal's structure and ground state.", "The ground state's band edges weren't searched for again with spin–orbit coupling, so its gap with that may be too wide."]}, "run_times": {"this_property": ["Our DFT code, r²SCAN single point, 2 runs (20 atoms): 17 s (3×3×3 k-mesh) and 31 s (5×5×5 k-mesh) on 4 vCPUs (AMD EPYC).", "Our DFT code, r²SCAN single point with band energies, 3 runs (20 atoms, 4×4×4 k-mesh): from 13 s (bands at 20 k-points) to 18 s (bands at 19 k-points) on 16 vCPUs (AMD EPYC), summing to 47 s.", "Our DFT code, r²SCAN single point with band energies (20 atoms, 32 k-points, bands at 4 k-points): 23 s on 4 vCPUs (AMD EPYC).", "Our DFT code, HSE06 single point with band energies (20 atoms, 3×3×3 k-mesh, bands at 3 k-points): 2.8 min on 16 vCPUs (AMD EPYC).", "Our DFT code, r²SCAN DFPT Γ-point phonons, permittivity and Born charges with their ground state (20 atoms, 5×5×5 k-mesh, further k-points of its own for the field's response): 4.3 min on 16 vCPUs (AMD EPYC).", "pydefect, finite-size charge corrections, 12 runs: 2 to 3 s each on 4 vCPUs (AMD EPYC), summing to 31 s.", "Its runs, timed or not, include those on the perfect crystal, and any on an element, but not those behind its hull of competing phases."]}}